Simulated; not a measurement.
{"formula": "Rh2Pd2SbAs", "space_group": "P4mm", "property": "band gap", "method": {"name": "HSE06, without phonons or spin–orbit coupling, but for the values that name the coupling", "program": "dft", "known_error": "In our tests HSE06 closed several narrow gaps, of up to 0.3 eV, and an optical one of 0.75 eV. A zero can also be false where the real crystal has a lower symmetry."}, "structure": {"cell": {"a": 3.946, "c": 6.392}, "sites": [["Rh", "2c", 0.5, 0, 0], ["Pd", "1a", 0, 0, 0.3357], ["Pd", "1b", 0.5, 0.5, 0.6078], ["Sb", "1a", 0, 0, 0.7329], ["As", "1b", 0.5, 0.5, 0.2242]], "relaxed_in": "r²SCAN", "starting_structure": "a calculated one from the Open Quantum Materials Database"}, "values": {"band_gap_eV": 0.0, "band_gap_with_spin_orbit_eV": 0.0}, "ground_state": {"method": "r²SCAN", "program": "dft", "energy_above_hull_meV_per_atom": 23, "band_gap_eV": 0.0, "band_gap_with_spin_orbit_eV": 0.0, "magnetic_order": "none"}, "notes_on_the_results": {"notes": ["When HSE06 is made self-consistent with spin–orbit coupling, there is still no gap."]}, "run_times": {"this_property": ["HSE06 single point with band energies (6 atoms, 245 k-points, bands at 5 k-points): 26 s on 16 vCPUs (AMD EPYC).", "r²SCAN+SOC single point with band energies (6 atoms, 294 k-points, with a search for the band edges over many further k-points): 10 s on 16 vCPUs (AMD EPYC).", "HSE06+SOC single point with band energies (6 atoms, 245 k-points, bands at 4 k-points): 2.9 min on 16 vCPUs (AMD EPYC).", "Together these used 57 vCPU-minutes."]}}